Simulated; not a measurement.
{"formula": "Cu2Si2As3P", "space_group": "C2", "property": "electric field gradients and quadrupole couplings", "method": {"name": "r²SCAN", "program": "dft", "known_error": "In our tests on 74 crystals, 83 quadrupole couplings of various elements lay typically 10% from the measured ones, and within 25% four times in five, though small ones can be far off."}, "notes": ["The gradients are for atoms at rest. Vzz is the tensor's principal value of largest size. A coupling is the size of eQVzz/h, for the isotope's tabulated quadrupole moment Q (Stone, IAEA, INDC(NDS)-0833, 2021). A site's number counts its element's sites in the structure's order."], "caution": "Some of these results are doubtful; see the notes after them.", "structure": {"cell": {"a": 11.76, "b": 5.566, "c": 5.33, "beta": 115.96}, "sites": [["Cu", "4c", 0.1161, 0, 0.8551], ["Si", "4c", 0.1247, 0.518, 0.3803], ["As", "2a", 0, 0.2647, 0], ["As", "4c", 0.2493, 0.2653, 0.7608], ["P", "2b", 0, 0.7556, 0.5]], "relaxed_in": "r²SCAN", "starting_structure": "a calculated one from the Open Quantum Materials Database"}, "values": {"sites": {"Cu": {"Vzz_1e21_V_per_m2": -2.13, "asymmetry": 0.51, "Vzz_axis": "towards a neighbouring P", "isotope": "63Cu", "quadrupole_coupling_size_MHz": 11.3, "highest_NQR_line_MHz": 5.91}, "Si": {"Vzz_1e21_V_per_m2": -0.57, "asymmetry": 0.55}, "As1": {"Vzz_1e21_V_per_m2": 9.12, "asymmetry": 0.43, "isotope": "75As", "quadrupole_coupling_size_MHz": 68.6, "highest_NQR_line_MHz": 35.3}, "As2": {"Vzz_1e21_V_per_m2": -10.3, "asymmetry": 0.8, "isotope": "75As", "quadrupole_coupling_size_MHz": 77.7, "highest_NQR_line_MHz": 42.8}, "P": {"Vzz_1e21_V_per_m2": 4.66, "asymmetry": 0.8}}}, "ground_state": {"method": "r²SCAN", "program": "dft", "energy_above_hull_meV_per_atom": 51, "magnetic_order": "none"}, "notes_on_the_results": {"notes": ["By Löwdin's projections, Cu's d orbitals hold 9.67 electrons, and dxy + dx²−y² − (dxz + dyz)/2 − dz² is +0.02, with z along the axis of Vzz. These counts move charge from anions to cations, so they compare only between sites with like neighbours, and to about 0.03 electron. A positive imbalance makes Vzz more positive, but uneven p orbitals, which aren't counted, often outweigh it.", "At Si, As1, As2 and P, a coarser mesh of k-points may change the gradient by up to a quarter, or by 0.04 × 10²¹ V/m² where it is small.", "Where the asymmetry is near 1, Vzz's sign and axis say little."]}, "run_times": {"this_property": ["r²SCAN single point with electric field gradients, 2 runs (8 atoms): 23 s (1,152 k-points) and 53 s (2,560 k-points) on 16 vCPUs (AMD EPYC).", "r²SCAN single point (8 atoms, 600 k-points): 20 s on 16 vCPUs (AMD EPYC).", "Together these used 26 vCPU-minutes."]}}